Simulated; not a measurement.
{"formula": "HgIBr", "space_group": "Cmc2_1", "property": "Bader charges", "method": {"name": "r²SCAN+rVV10, with Bader's analysis of the density", "program": "our DFT code", "known_error": "In our tests on over 100 crystals, our DFT code's and VASP's mean charges of an element differed by 0.01 e in the median, and by about 0.3 e at most, in perchlorates, where our DFT code's match a calculation with all the electrons."}, "notes": ["A Bader charge is not an oxidation state: in a salt it's usually smaller, and in an alloy it also counts how the atoms share the space.", "Our own script averages the atoms' charges, and gives any maximum of the density on a bond between two like atoms of a non-metal or metalloid to those atoms.", "The values leave out spin–orbit coupling.", "The remaining notes are on the crystal's structure and ground state.", "In a crystal of molecules, the gap in r²SCAN+rVV10 was typically 35 to 45% narrower than by G₀W₀ in our tests.", "With spin–orbit coupling a gap in r²SCAN+rVV10 is usually too narrow, so it needn't be nearer the real one than the gap without."], "values": {"mean_charges_e": {"Hg": 0.57, "I": -0.19, "Br": -0.39}, "mean_basin_volumes_Å3": {"Hg": 24.9, "I": 43.9, "Br": 37.4}}, "structure": {"cell": {"a": 4.548, "b": 7.199, "c": 13.067}, "sites": [["Hg", "4a", 0, 0.1577, 0], ["I", "4a", 0, 0.111, 0.3618], ["Br", "4a", 0, 0.4158, 0.128]], "relaxed_in": "r²SCAN+rVV10", "starting_structure": "a calculated one from the Materials Project"}, "ground_state": {"method": "r²SCAN+rVV10", "program": "our DFT code", "energy_above_hull_meV_per_atom": 6, "magnetic_order": "none"}, "run_times": {"this_property": ["Our DFT code, r²SCAN+rVV10 single point with Bader charges (6 atoms, 243 k-points): 22 s on 4 vCPUs (AMD EPYC)."]}}